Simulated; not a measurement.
{"formula": "CaPtInSn", "space_group": "C2/m", "property": "Mössbauer parameters", "of": {"nucleus": "119Sn"}, "method": {"name": "r²SCAN", "program": "dft", "known_error": "In our tests its isomer shifts missed 27 measured ones by 0.12 mm/s on average, and its splittings were typically a quarter off, and too large for tin(II)."}, "notes": ["The parameters are for atoms at rest. Velocities are for the γ ray of 23.87 keV. The splitting has the sign of eQVzz, for the excited level's tabulated quadrupole moment Q of −132 mb (Stone, IAEA, INDC(NDS)-0833, 2021).", "The isomer shift is against CaSnO₃ or SnO₂, from the density at the nucleus by a straight line that is fitted to the measured shifts of 27 sites. How well it ranks similar crystals hasn't been tested.", "Spin–orbit coupling is left out, which can move the gradients at and beside Pt, In and Sn. In our tests it moved some heavy elements' by next to nothing, and Bi's in Bi₂Se₃ by over half."], "structure": {"cell": {"a": 10.794, "b": 4.447, "c": 7.55, "beta": 90.84}, "sites": [["Ca", "4i", 0.0704, 0, 0.2493], ["Pt", "4i", 0.2105, 0, 0.7406], ["In", "4i", 0.3568, 0, 0.0466], ["Sn", "4i", 0.3608, 0, 0.4495]], "relaxed_in": "r²SCAN", "starting_structure": "a calculated one from the Open Quantum Materials Database"}, "values": {"sites": {"Sn": {"isomer_shift_mm_per_s": 1.85, "quadrupole_splitting_mm_per_s": -1.06, "Vzz_1e21_V_per_m2": 12.7, "asymmetry": 0.2, "Vzz_axis": "along a"}}}, "ground_state": {"method": "r²SCAN", "program": "dft", "energy_above_hull_meV_per_atom": 0, "magnetic_order": "none"}, "notes_on_the_results": {"notes": ["By Löwdin's projections, Sn's valence shell holds 1.40 s and 2.83 p electrons, of which the p orbital along the axis of Vzz holds 0.83 electrons, and the two across it 1.00 each on average. These counts move charge from anions to cations, so they compare only between sites with like neighbours, and to about 0.03 electron. In our tests an imbalance of under 0.2 electron followed the gradient poorly. In a few test crystals an s electron was worth about +3.6 mm/s of shift, and a p electron −0.4."]}, "run_times": {"this_property": ["r²SCAN single point with electric field gradients, 2 runs (8 atoms): 11 s (1,080 k-points) and 19 s (2,240 k-points) on 16 vCPUs (AMD EPYC).", "r²SCAN single point (8 atoms, 540 k-points): 8 s on 16 vCPUs (AMD EPYC).", "Together these used 10 vCPU-minutes."]}}